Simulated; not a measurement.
{"formula": "C22H18O6", "space_group": "C2", "property": "refractive index and optical absorption", "method": {"name": "r²SCAN+rVV10 by independent particles, moved to HSE06's gap, without excitons, local fields, phonons or spin–orbit coupling", "program": "dft", "known_error": "In our tests on three crystals of molecules or rare-gas atoms the refractive index was 6 to 9% too high, partly because their relaxed cells are denser than the measured ones."}, "notes": ["Local fields, which are strong in a molecule or a molecular ion, would lower the index most along its bonds, and can halve the birefringence, though they hardly changed a carbonate's.", "The onsets rest on HSE06's gap, which is too narrow in such crystals, and leave out excitons, which lower a real edge and so take back much of that error, or reverse it. In our two tests, that gap lay 0.3 and 0.4 eV above the measured edge of absorption.", "Coordinates of k are in the reciprocal axes of the conventional cell.", "The remaining notes are on the crystal's structure and ground state.", "In a crystal of molecules, the gap in r²SCAN+rVV10 was typically 35 to 45% narrower than by G₀W₀ in our tests."], "values": {"refractive_index_at_long_wavelengths": 1.85, "electronic_permittivity": 3.44, "refractive_index_at_589_nm": 1.94, "refractive_index_at_589_nm_by_polarisation": {"along b": 1.66, "at 9° from a": 1.97, "nearly perpendicular to the ab plane": 2.15}, "birefringence_at_long_wavelengths": 0.404, "birefringence_at_589_nm": 0.486, "abbe_number": 13, "onset_of_direct_absorption_at_1_per_μm_eV": 3.45, "onset_above_band_gap_eV": 0.24, "onset_of_direct_absorption_at_10_per_μm_eV": 3.62, "direct_absorption_at_589_nm_per_μm": 0, "efficiency_of_an_ideal_solar_cell_0.5_μm_thick_by_direct_absorption_percent": 1.6}, "structure": {"cell": {"a": 21.832, "b": 3.67, "c": 12.538, "beta": 124.9}, "sites": [["C", "4c", 0.0084, 0, 0.0684], ["C", "4c", 0.024, 0.1999, 0.7799], ["C", "4c", 0.0446, 0.1609, 0.9091], ["C", "4c", 0.0527, 0.1484, 0.3325], ["C", "4c", 0.072, 0.0019, 0.4458], ["C", "4c", 0.078, 0.3197, 0.7615], ["C", "4c", 0.1165, 0.2601, 0.0134], ["C", "4c", 0.149, 0.9741, 0.5604], ["C", "4c", 0.1498, 0.406, 0.8663], ["C", "4c", 0.1689, 0.3816, 0.9926], ["C", "4c", 0.2252, 0.6191, 0.3453], ["H", "4c", 0.0306, 0.8829, 0.457], ["H", "4c", 0.0631, 0.3588, 0.6637], ["H", "4c", 0.0964, 0.2475, 0.3236], ["H", "4c", 0.1315, 0.2338, 0.1114], ["H", "4c", 0.1895, 0.5012, 0.847], ["H", "4c", 0.1932, 0.7599, 0.3741], ["H", "4c", 0.2243, 0.4565, 0.0749], ["H", "4c", 0.2069, 0.337, 0.3207], ["H", "4c", 0.2195, 0.7527, 0.2623], ["O", "4c", 0.064, 0.8292, 0.1514], ["O", "4c", 0.167, 0.8221, 0.6608], ["O", "4c", 0.1986, 0.1338, 0.544]], "relaxed_in": "r²SCAN+rVV10", "starting_structure": "a measured one from the Crystallography Open Database"}, "ground_state": {"method": "r²SCAN+rVV10", "program": "dft", "energy_above_hull_meV_per_atom": 242, "magnetic_order": "none"}, "notes_on_the_results": {"notes": ["Every transition is moved up by 0.92 eV, which makes the least direct gap 3.22 eV, as in HSE06. That is also its band gap, to within 0.02 eV.", "The transition across r²SCAN+rVV10's least direct gap, at the zone-boundary point k = (1, 0, −0.5), is forbidden or nearly so: its Kane energy 2|p|²/m is under 0.01 eV. The first transition at that point whose mean Kane energy is 1 eV or more lies 1.36 eV higher.", "Some polarisation reaches 1 per μm at 3.44 eV, and at 3.53 eV all of them do, a spread of 0.09 eV. The first polarisation lies nearly perpendicular to the ab plane and the last at 11° from a, 83° apart.", "Up to 10 eV, the mean ε₂, smoothed by 0.1 eV, has 5 peaks, of which the lowest in energy and the most prominent are 4.4 at 4.6 eV, 3.0 at 5.2 eV, 1.9 at 6.3 eV and 2.2 at 6.7 eV.", "The remaining notes are on the crystal's structure and ground state.", "Its volume ends 6% smaller than in the measured structure from which it began. The calculation leaves out thermal and zero-point expansion."]}, "run_times": {"this_property": ["HSE06 single point with band energies (46 atoms, 24 k-points, bands at 1 k-point): 37 s on 16 vCPUs (AMD EPYC).", "r²SCAN+rVV10 single point with independent-particle optics (46 atoms, 48 k-points, 176 bands, k·p interpolation between the k-points): 42 s on 16 vCPUs (AMD EPYC).", "r²SCAN+rVV10 single point with independent-particle optics (46 atoms, 48 k-points, 1 k-point for the optics, 59 empty bands): 30 s on 16 vCPUs (AMD EPYC).", "Together these used 29 vCPU-minutes."]}}